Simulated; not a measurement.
{"formula": "La3Au2Ga3", "space_group": "Cmcm", "property": "Mössbauer parameters", "of": {"nucleus": "197Au"}, "method": {"name": "r²SCAN", "program": "dft", "known_error": "Those of linear gold(I) were 11 to 38% too small, and those of square-planar gold(III) up to 1.9 mm/s off, most of all where the measured one is near zero."}, "notes": ["Spin–orbit coupling is left out, which can move the gradients at and beside Au. In our tests it moved some heavy elements' by next to nothing, and Bi's in Bi₂Se₃ by over half.", "The line was fitted to shifts from −1.47 to +2.45 mm/s, so one outside that range may be further off."], "structure": {"cell": {"a": 4.579, "b": 11.069, "c": 15.672}, "sites": [["La", "4c", 0, 0.1093, 0.25], ["La", "8f", 0, 0.3797, 0.1027], ["Au", "8f", 0, 0.3254, 0.6088], ["Ga", "4c", 0, 0.8212, 0.25], ["Ga", "8f", 0, 0.0971, 0.0418]], "relaxed_in": "r²SCAN", "starting_structure": "a calculated one from the Alexandria database"}, "values": {"sites": {"Au": {"isomer_shift_mm_per_s": null, "quadrupole_splitting_mm_per_s": 3.83, "Vzz_1e21_V_per_m2": 36.0, "asymmetry": 0.15, "Vzz_axis": "at 89° to its shortest bond (to Ga)"}}}, "ground_state": {"method": "r²SCAN", "program": "dft", "energy_above_hull_meV_per_atom": 57, "magnetic_order": "none"}, "notes_on_the_results": {"notes": ["The parameters are for atoms at rest. Velocities are for the γ ray of 77.3 keV. The splitting has the sign of eQVzz, for the ground level's tabulated quadrupole moment Q of +547 mb (Stone, IAEA, INDC(NDS)-0833, 2021).", "At Au the isomer shift comes out as +5.00 mm/s.", "By Löwdin's projections in the DFT code, Au's d orbitals hold 9.53 electrons, and dxy + dx²−y² − (dxz + dyz)/2 − dz² is −0.04, with z along the axis of Vzz. These counts move charge from anions to cations, so they compare only between sites with like neighbours, and to about 0.03 electron. A positive imbalance makes Vzz more positive, but uneven p orbitals, which aren't counted, often outweigh it.", "The isomer shift is against a source in Pt, from the density at the nucleus by a straight line that is fitted to the measured shifts of 12 sites. It misses those by nearly a fifth of their range, so the shift isn't given as a value."]}, "run_times": {"this_property": ["r²SCAN single point with electric field gradients (16 atoms, 480 k-points): 93 s on 4 vCPUs (Intel Xeon).", "r²SCAN single point with electric field gradients on a coarser k-mesh as a check (16 atoms, 288 k-points): 54 s on 4 vCPUs (Intel Xeon).", "r²SCAN single point (16 atoms, 288 k-points): 38 s on 16 vCPUs (Intel Xeon).", "Together these used 20 vCPU-minutes."]}}